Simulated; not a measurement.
{"material": "Ru(0001) on MoO₂(100) (tugarinovite structure)", "family": "metal films on metallic oxides", "design": {"metal": "Ru(0001)", "substrate": "MoO2(100)"}, "interface": "Ru(0001) on MoO₂(100) (tugarinovite structure)", "metal_structure": "hcp", "model": "A clean film on a clean face, at 0 K. It is strained to a common cell with at least six of its atoms to a layer, and never to a smaller one or a multiple of that, even where the two lattices match, so it usually meets the face at many different sites. The work of adhesion is the work to part them, or twice the metal's surface energy if that is less. The contact angle follows from it by the Young–Dupré equation.", "method": "r²SCAN+rVV10 with PAW at 450 eV, in the DFT code. The learned potential PET-MAD searched for the face's reconstruction and the film's placing, and DFT relaxed the lowest that it found, with the ceramic's lower half held and the film's outer layers rigid. There is no dipole correction. Each material's crystal and surface energy, and an insulator's band edges, were calculated once beforehand, and aren't among this design's timed runs.", "check_against_measurements": {"summary": "No measurement of wetting was found for these crystals, so the values are unchecked. On insulating oxides and halides, the same method's changes were 0.73 J/m² off, against 0.84 for predicting none.", "properties": {}}, "known_limit": "There is no Hubbard U, and no spin unless the metal is a magnet, so the oxide's metal ions at the cut face may be poorly described.", "work_of_adhesion_J_per_m2": 2.14, "work_to_part_J_per_m2": 2.14, "work_to_part_before_sides_relax_J_per_m2": 2.7, "work_to_part_by_PET_MAD_J_per_m2": 1.43, "contact_angle_degrees": 110, "metal_surface_energy_J_per_m2": 3.24, "ceramic_surface_energy_mean_of_both_faces_J_per_m2": 1.7, "first_layer_above_highest_ceramic_atom_angstrom": 1.92, "first_layer_to_nearest_ceramic_atom": {"Ru–O": {"least_angstrom": 2.02, "mean_angstrom": 2.55}, "Ru–Mo": {"least_angstrom": 2.65, "mean_angstrom": 2.99}}, "in_the_top_angstrom_of_a_cell_of_the_bare_face": "2 O and 2 Mo", "area_angstrom2": 82.1, "film_principal_strains": [0.0495, -0.044], "angle_as_laid_between_film_shortest_in_plane_bond_and_face_shortest_repeat_degrees": 9.4, "k_mesh": [4, 3, 1], "crystals": ["MoO₂ is indexed in P21/c, with a = 5.522 Å, b = 4.864 Å, c = 5.625 Å, β = 120.2°, as DFT relaxed it. It started from the Materials Project's entry mp-559140, which PET-MAD relaxed first."], "structure_relaxed_by_PET_MAD": {"cell_angstrom": [[4.864, 5.625, 0.0], [-9.727, 5.625, 0.0], [0.0, 0.0, 27.686]], "elements": ["O", "O", "O", "O", "O", "O", "Mo", "Mo", "Mo", "Mo", "Mo", "Mo", "O", "O", "O", "O", "O", "O", "O", "O", "O", "O", "O", "O", "Mo", "Mo", "Mo", "Mo", "Mo", "Mo", "O", "O", "O", "O", "O", "O", "O", "O", "O", "O", "O", "O", "Mo", "Mo", "Mo", "Mo", "Mo", "Mo", "O", "O", "O", "O", "O", "O", "O", "O", "O", "O", "O", "O", "Mo", "Mo", "Mo", "Mo", "Mo", "Mo", "O", "O", "O", "O", "O", "O", "Ru", "Ru", "Ru", "Ru", "Ru", "Ru", "Ru", "Ru", "Ru", "Ru", "Ru", "Ru", "Ru", "Ru", "Ru", "Ru", "Ru", "Ru", "Ru", "Ru", "Ru", "Ru", "Ru", "Ru", "Ru", "Ru", "Ru", "Ru", "Ru", "Ru", "Ru", "Ru", "Ru", "Ru", "Ru", "Ru", "Ru", "Ru", "Ru", "Ru", "Ru", "Ru", "Ru", "Ru", "Ru", "Ru", "Ru", "Ru", "Ru", "Ru", "Ru", "Ru"], "positions_angstrom": [[-3.515, 7.728, 5.5], [1.348, 2.103, 5.5], [-3.515, 2.103, 5.5], [-3.781, 10.54, 5.5], [1.083, 4.915, 5.5], [-3.781, 4.915, 5.5], [-2.582, 9.349, 6.249], [2.281, 3.724, 6.249], [-2.582, 3.724, 6.249], [-4.713, 6.536, 6.249], [0.151, 0.911, 6.249], [0.151, 6.536, 6.249], [-1.074, 8.073, 6.699], [-5.938, 8.073, 6.699], [-1.074, 2.448, 6.699], [-6.222, 5.261, 6.699], [3.506, 5.261, 6.699], [-1.358, 5.261, 6.699], [-3.494, 8.911, 7.858], [1.37, 3.286, 7.858], [-3.494, 3.286, 7.858], [-3.802, 6.098, 7.859], [-8.666, 6.098, 7.859], [1.062, 6.098, 7.859], [-7.222, 4.856, 8.401], [2.506, 4.856, 8.401], [-2.358, 4.856, 8.401], [-0.074, 7.669, 8.402], [-4.938, 7.669, 8.402], [-0.074, 2.043, 8.402], [-5.816, 3.716, 9.159], [-5.816, 9.342, 9.159], [-0.953, 3.716, 9.159], [-1.479, 6.529, 9.159], [-6.343, 6.529, 9.159], [-1.479, 0.904, 9.159], [-8.229, 4.899, 10.216], [1.499, 4.886, 10.218], [-3.408, 4.857, 10.202], [-3.936, 7.714, 10.204], [0.962, 2.08, 10.205], [0.928, 7.68, 10.211], [-2.504, 6.538, 10.979], [-7.302, 6.6, 11.008], [2.408, 6.597, 11.017], [-4.811, 9.44, 11.02], [0.034, 3.776, 11.005], [-4.862, 3.74, 11.003], [-5.914, 5.321, 11.562], [3.858, 5.4, 11.518], [-1.047, 5.347, 11.506], [-1.449, 8.144, 11.535], [-6.217, 8.184, 11.578], [-1.398, 2.552, 11.507], [-3.53, 6.092, 12.607], [-8.3, 6.168, 12.618], [1.446, 6.117, 12.648], [-3.843, 8.984, 12.677], [1.025, 3.314, 12.643], [-3.864, 3.274, 12.592], [-2.451, 7.707, 13.202], [-7.265, 7.806, 13.242], [-2.418, 2.196, 13.292], [-4.917, 4.914, 13.301], [-4.868, 10.67, 13.299], [-0.007, 4.976, 13.255], [-1.012, 6.549, 13.81], [-5.954, 6.444, 13.895], [-0.83, 1.154, 13.792], [-6.294, 3.584, 13.914], [-6.317, 9.5, 13.841], [-1.527, 3.851, 13.777], [0.761, 4.352, 15.833], [-0.448, 1.582, 15.776], [3.318, 4.628, 15.784], [-0.815, 6.476, 15.835], [-1.84, 3.891, 15.772], [1.786, 6.868, 15.832], [-3.413, 5.978, 15.812], [-4.45, 3.448, 15.787], [-4.824, 8.193, 15.845], [-6.029, 5.706, 15.834], [-2.179, 8.773, 15.791], [-7.583, 7.779, 15.938], [-8.632, 5.158, 15.83], [0.614, 5.851, 17.915], [-0.452, 3.268, 17.866], [3.24, 6.274, 17.881], [-0.828, 8.058, 17.89], [-1.99, 5.412, 17.887], [-3.059, 2.868, 17.865], [-3.434, 7.621, 17.881], [-4.603, 4.986, 17.886], [-4.949, 9.78, 17.876], [-6.072, 7.174, 17.934], [-7.2, 4.591, 17.93], [2.17, 3.757, 17.956], [-8.742, 6.701, 17.914], [0.738, 4.298, 20.058], [-0.384, 1.702, 20.058], [3.357, 4.731, 20.058], [-0.758, 6.462, 20.058], [-1.881, 3.866, 20.058], [1.86, 6.894, 20.058], [-3.378, 6.029, 20.058], [-4.5, 3.433, 20.058], [-4.874, 8.193, 20.058], [-5.996, 5.596, 20.058], [-2.255, 8.625, 20.058], [-7.493, 7.76, 20.058], [-8.615, 5.164, 20.058], [0.613, 5.885, 22.186], [-0.509, 3.289, 22.186], [3.232, 6.318, 22.186], [-0.883, 8.048, 22.186], [-2.006, 5.452, 22.186], [-3.128, 2.856, 22.186], [-3.502, 7.616, 22.186], [-4.625, 5.019, 22.186], [-4.999, 9.779, 22.186], [-6.121, 7.183, 22.186], [-7.244, 4.587, 22.186], [2.11, 3.721, 22.186], [-8.74, 6.75, 22.186]]}, "structure_relaxed_by_DFT": {"cell_angstrom": [[4.864, 5.625, 0.0], [-9.727, 5.625, 0.0], [0.0, 0.0, 27.686]], "elements": ["O", "O", "O", "O", "O", "O", "Mo", "Mo", "Mo", "Mo", "Mo", "Mo", "O", "O", "O", "O", "O", "O", "O", "O", "O", "O", "O", "O", "Mo", "Mo", "Mo", "Mo", "Mo", "Mo", "O", "O", "O", "O", "O", "O", "O", "O", "O", "O", "O", "O", "Mo", "Mo", "Mo", "Mo", "Mo", "Mo", "O", "O", "O", "O", "O", "O", "O", "O", "O", "O", "O", "O", "Mo", "Mo", "Mo", "Mo", "Mo", "Mo", "O", "O", "O", "O", "O", "O", "Ru", "Ru", "Ru", "Ru", "Ru", "Ru", "Ru", "Ru", "Ru", "Ru", "Ru", "Ru", "Ru", "Ru", "Ru", "Ru", "Ru", "Ru", "Ru", "Ru", "Ru", "Ru", "Ru", "Ru", "Ru", "Ru", "Ru", "Ru", "Ru", "Ru", "Ru", "Ru", "Ru", "Ru", "Ru", "Ru", "Ru", "Ru", "Ru", "Ru", "Ru", "Ru", "Ru", "Ru", "Ru", "Ru", "Ru", "Ru", "Ru", "Ru", "Ru", "Ru"], "positions_angstrom": [[-3.515, 7.728, 5.5], [1.348, 2.103, 5.5], [-3.515, 2.103, 5.5], [-3.781, 10.54, 5.5], [1.083, 4.915, 5.5], [-3.781, 4.915, 5.5], [-2.582, 9.349, 6.249], [2.281, 3.724, 6.249], [-2.582, 3.724, 6.249], [-4.713, 6.536, 6.249], [0.151, 0.911, 6.249], [0.151, 6.536, 6.249], [-1.074, 8.073, 6.699], [-5.938, 8.073, 6.699], [-1.074, 2.448, 6.699], [-6.222, 5.261, 6.699], [3.506, 5.261, 6.699], [-1.358, 5.261, 6.699], [-3.494, 8.911, 7.858], [1.37, 3.286, 7.858], [-3.494, 3.286, 7.858], [-3.802, 6.098, 7.859], [-8.666, 6.098, 7.859], [1.062, 6.098, 7.859], [-7.222, 4.856, 8.401], [2.506, 4.856, 8.401], [-2.358, 4.856, 8.401], [-0.074, 7.669, 8.402], [-4.938, 7.669, 8.402], [-0.074, 2.043, 8.402], [-5.816, 3.716, 9.159], [-5.816, 9.342, 9.159], [-0.953, 3.716, 9.159], [-1.479, 6.529, 9.159], [-6.343, 6.529, 9.159], [-1.479, 0.904, 9.159], [-8.235, 4.881, 10.205], [1.506, 4.879, 10.207], [-3.402, 4.856, 10.202], [-3.936, 7.701, 10.203], [0.957, 2.066, 10.199], [0.933, 7.679, 10.207], [-2.503, 6.543, 10.974], [-7.318, 6.583, 10.991], [2.407, 6.582, 10.996], [-4.821, 9.41, 11.004], [0.04, 3.768, 10.98], [-4.855, 3.737, 10.995], [-5.931, 5.317, 11.533], [3.853, 5.377, 11.511], [-1.046, 5.345, 11.49], [-1.427, 8.136, 11.522], [-6.23, 8.157, 11.554], [-1.39, 2.546, 11.487], [-3.548, 6.116, 12.593], [-8.33, 6.17, 12.611], [1.414, 6.148, 12.644], [-3.831, 8.986, 12.66], [1.053, 3.338, 12.618], [-3.836, 3.309, 12.61], [-2.441, 7.695, 13.171], [-7.293, 7.782, 13.231], [-2.395, 2.159, 13.209], [-4.924, 4.902, 13.238], [-4.888, 10.618, 13.262], [-0.024, 4.948, 13.192], [-1.015, 6.538, 13.8], [-5.948, 6.46, 13.874], [-0.852, 1.126, 13.785], [-6.294, 3.601, 13.876], [-6.321, 9.477, 13.836], [-1.517, 3.833, 13.766], [0.762, 4.35, 15.826], [-0.423, 1.572, 15.759], [3.342, 4.644, 15.768], [-0.795, 6.463, 15.809], [-1.819, 3.875, 15.763], [1.821, 6.853, 15.817], [-3.401, 5.941, 15.779], [-4.448, 3.449, 15.776], [-4.832, 8.186, 15.814], [-6.012, 5.708, 15.81], [-2.166, 8.782, 15.752], [-7.558, 7.787, 15.873], [-8.626, 5.149, 15.814], [0.643, 5.863, 17.887], [-0.454, 3.27, 17.863], [3.265, 6.292, 17.87], [-0.83, 8.054, 17.86], [-1.975, 5.429, 17.866], [-3.071, 2.85, 17.833], [-3.432, 7.611, 17.838], [-4.581, 4.993, 17.856], [-4.944, 9.773, 17.848], [-6.062, 7.186, 17.899], [-7.201, 4.581, 17.899], [2.157, 3.724, 17.915], [-8.696, 6.73, 17.882], [0.752, 4.296, 19.989], [-0.371, 1.699, 19.989], [3.371, 4.728, 19.989], [-0.745, 6.459, 19.989], [-1.867, 3.863, 19.989], [1.874, 6.892, 19.989], [-3.364, 6.026, 19.989], [-4.486, 3.43, 19.989], [-4.86, 8.19, 19.989], [-5.983, 5.594, 19.989], [-2.241, 8.622, 19.989], [-7.479, 7.757, 19.989], [-8.602, 5.161, 19.989], [0.627, 5.882, 22.117], [-0.495, 3.286, 22.117], [3.246, 6.315, 22.117], [-0.87, 8.046, 22.117], [-1.992, 5.449, 22.117], [-3.114, 2.853, 22.117], [-3.488, 7.613, 22.117], [-4.611, 5.017, 22.117], [-4.985, 9.776, 22.117], [-6.107, 7.18, 22.117], [-7.23, 4.584, 22.117], [2.124, 3.718, 22.117], [-8.726, 6.747, 22.117]]}, "run_times": ["search of a film's placings with PET-MAD (124 atoms): 114 s on 16 vCPUs (AMD EPYC).", "r²SCAN+rVV10 relaxation of a slab, 5 runs (52 to 124 atoms): 60 to 661 s each on 16 vCPUs (AMD EPYC, Intel Xeon)."]}